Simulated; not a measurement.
{"fragment": "Rh(CH3C(O)CC(CH3)O)(acac)2", "formula": "RhC15H20O6", "abbreviations": {"acac": "acetylacetonate, C5H7O2"}, "face": "RhAl(110)", "about": "Part of a network of reactions for the thermal atomic layer deposition of RhAl on itself. The slab was cut from the crystal at rev-vdW-DF2's lattice (a = 2.990 Å), and is 6.4 Å thick, with its lowest 50% of atoms held and Al and Rh outermost. In rev-vdW-DF2 it had the lowest surface energy of 8 endings of 5 low-index faces that aren't polar, each in its smallest cell, at chemical potentials midway between those of the film's equilibria with its two neighbouring solids. In rev-vdW-DF2's tests of this slab with Cl, CO and an adatom, a finer k-mesh than the energies' moved an energy of adsorption by up to 0.04 eV (2.3%), a wider cell (where the site was the same) by 0.009 eV (0.5%), and more held layers by 0.06 eV (3.7%), where the percentages are of those energies' mean size.", "method": "Plane-wave PAW DFT. rev-vdW-DF2 made the structures and vibrations, from starts that learned potentials proposed, and r²SCAN+rVV10, optB88-vdW and RPBE are single points on those structures. optB88-vdW is close kin to rev-vdW-DF2, so their agreement shows little, and RPBE has no dispersion, so it binds large fragments too weakly. A star marks what is adsorbed. Each fragment is alone in its cell on a clean face, where a film that grows is crowded and rough. Energies are electronic, with no zero-point energy unless they say so. The slab is Al56Rh56, with its lowest 56 atoms held, in a cell of 1.77 nm² by 25 Å, with a dipole correction. Its k-mesh is 2×2 shifted for structures and 2×2 shifted for energies, which are extrapolated from a Gaussian smearing of 0.2 eV. Each energy had a search for lower electronic states. rev-vdW-DF2's also tested for a magnet, and the other methods have spin only where it found one. Free molecules and solids were relaxed in rev-vdW-DF2 too, in cells and meshes of their own, and each method has one cutoff for them and the slab. Atoms count as bonded within 1.22 times the sum of their covalent radii plus 0.1 Å, and hollows of different stacking aren't told apart. Wavenumbers are with the slab held still, so by the reduced mass the stretch of a bond to one of its atoms is too low, by up to about half where that atom is much the lighter.", "search": "The learned potential PET-MAD relaxed 112 starts, which were made by docking it at random sites. It then tried 96 changes to the lowest. Another learned potential relaxed 144 more starts. DFT relaxed 5 of the proposed structures. Its state came from none of those searches' starts, but from a second search or a saddle's descent.", "known_errors": ["Against 9 binding energies of H, O and small molecules on Ru, Rh and Ir, derived from measurements, the mean absolute error was 0.33 eV (29% of the mean size) in rev-vdW-DF2, 0.49 (43%) in r²SCAN+rVV10, 0.33 (29%) in optB88-vdW and 0.29 (25%) in RPBE. In rev-vdW-DF2, all of them were too strong. RPBE's error is mostly that of NH₃ and two alkanes, which it binds too weakly or not at all. In rev-vdW-DF2, 7 differences between them of over 0.2 eV (0.61 on average) were 25% off, and 100% had the right sign. So rev-vdW-DF2 missed our pass mark (0.2 eV and 25%, with differences under 50% off and 85% right in sign). Trends between faces are barely tested. No measured case had a halogen, a precursor or a large ligand, or was on Mo or a compound.", "In all 26 whole reactions that were checked against tabulated enthalpies (of metal halides, carbonyls and RuO₄), all four methods put the way from the gaseous precursor to the film too far uphill, by a mean 1.6 to 1.9 eV a molecule (47% to 57% of the mean size). Their spread doesn't show this error, and how it's shared among the steps is unknown.", "A random 75 early fragments were searched again, about three times as hard and from another seed. In rev-vdW-DF2 that found a state over 0.1 eV lower (3% of a mean formation energy) in 6 of them, by at most 0.8 eV. The larger ones among them had had about 50 to 65 starts on PET-MAD, where later ones have 112."], "first_starts_that_became_something_else_on_PET-MAD": {"Rh(CH3C(O)CC(CH3)O)(acac)* + acac*": 5, "Rh(CH3C(O)CHC(CH3)(O)OC(CH3)CHC(CH3)O)(CH3C(O)CC(CH3)O)*": 1}, "formation_energy_eV": {"reaction": "Rh(solid) + 15 CH4(g) + 6 H2O(g) → Rh(CH3C(O)CC(CH3)O)(acac)2* + 26 H2(g)", "rev-vdW-DF2": 13.77, "r²SCAN+rVV10": 15.39, "optB88-vdW": 12.85, "RPBE": 20.71, "range": "7.86 eV, 50% of their mean size (2.54 eV without RPBE)", "signs": "agree"}, "in_rev-vdW-DF2": {"bonded": "Rh to 3 Al and 1 Rh; O to 1 Al (×4); O to 1 Al and 1 Rh; O to 2 Al; C to 1 Rh (×3)", "bonds_to_the_slab_Å": {"Rh1–Rh(s)": [2.63], "Rh1–Al(s)": [2.99, 3.05, 3.06], "O7–Al(s)": [1.96], "O15–Al(s)": [1.9], "O15–Rh(s)": [2.39], "O21–Al(s)": [1.89, 1.94], "C22–Rh(s)": [2.22], "C24–Rh(s)": [2.22], "O29–Al(s)": [1.93], "O35–Al(s)": [1.87], "C36–Rh(s)": [2.11], "O42–Al(s)": [1.92]}, "own_bonds_Å": {"C2–C6": 1.49, "Rh1–O7": 2.08, "C6–O7": 1.31, "C6–C8": 1.4, "C8–C10": 1.4, "C10–C11": 1.49, "C10–O15": 1.31, "Rh1–C20": 2.0, "C16–C20": 1.52, "C20–O21": 1.49, "C20–C22": 1.52, "C22–C24": 1.43, "C24–C25": 1.51, "Rh1–O29": 2.04, "C24–O29": 1.42, "C30–C34": 1.51, "C34–O35": 1.3, "C34–C36": 1.41, "C36–C37": 1.4, "C37–C38": 1.51, "Rh1–O42": 2.32, "C37–O42": 1.33}, "bader_charge_e": -3.71, "bader_charges_e": {"Rh1": 0.51, "C2": 0.02, "C6": 0.67, "O7": -1.24, "C8": -0.03, "C10": 0.68, "C11": -0.01, "O15": -1.29, "C16": 0.02, "C20": 0.3, "O21": -1.36, "C22": -0.14, "C24": 0.34, "C25": 0.03, "O29": -1.17, "C30": 0.02, "C34": 0.7, "O35": -1.3, "C36": -0.18, "C37": 0.6, "C38": 0.02, "O42": -1.3}, "work_function_eV": {"clean": 5.02, "with_it": 3.58}, "d_band_centre_of_the_bonded_atoms_when_clean_eV": -1.62, "largest_move_of_a_slab_atom_Å": 1.02, "poses_and_their_eV_above_it_on_the_structures_mesh": [["Rh to 3 Al and 1 Rh; O to 1 Al (×4); O to 1 Al and 1 Rh; O to 2 Al; C to 1 Rh (×3)", 0.0], ["Rh to 1 Al and 1 Rh; C to 1 Rh (×3); O to 1 Al (×4)", 0.49], ["Rh to 2 Al; C to 1 Rh (×2); O to 1 Al (×3)", 0.49], ["Rh to 2 Al; C to 1 Rh (×2); O to 1 Al (×3)", 0.5], ["Rh to 2 Al and 1 Rh; C to 1 Rh (×4); O to 1 Al (×4)", 0.58]], "structure_Å": "Rh1 0.00 0.00 2.33; C2 2.11 1.81 4.36; H3 2.83 1.28 3.72; H4 1.52 1.03 4.88; H5 2.64 2.43 5.09; C6 1.21 2.62 3.50; O7 0.55 1.99 2.57; C8 1.06 4.00 3.67; H9 1.61 4.47 4.48; C10 0.23 4.82 2.89; C11 0.11 6.27 3.19; H12 -0.92 6.61 2.99; H13 0.41 6.50 4.22; H14 0.77 6.82 2.49; O15 -0.42 4.38 1.84; C16 -2.19 1.22 3.83; H17 -3.23 1.60 3.85; H18 -2.10 0.41 4.57; H19 -1.52 2.04 4.13; C20 -1.86 0.71 2.43; O21 -1.97 1.88 1.51; C22 -2.82 -0.41 2.04; H23 -3.83 -0.30 2.46; C24 -2.28 -1.73 2.05; C25 -2.91 -2.84 2.86; H26 -2.56 -3.83 2.54; H27 -4.01 -2.82 2.79; H28 -2.61 -2.71 3.92; O29 -0.86 -1.83 2.08; C30 1.10 -4.30 4.04; H31 0.19 -4.92 3.99; H32 0.83 -3.33 4.47; H33 1.80 -4.82 4.71; C34 1.66 -4.21 2.64; O35 1.69 -5.37 2.05; C36 1.97 -3.01 1.96; C37 2.25 -1.84 2.66; C38 2.81 -1.77 4.06; H39 2.11 -1.25 4.74; H40 3.73 -1.16 4.02; H41 3.05 -2.75 4.48; O42 2.21 -0.65 2.08; Al(s) -0.42 -2.18 0.23; Al(s) -0.31 2.70 0.95; Al(s) 2.02 -0.45 0.18; Rh(s) -0.36 0.38 -0.25; Rh(s) -0.55 5.65 -0.17; Al(s) -2.94 1.39 -0.04; Rh(s) -2.91 -1.22 -0.02; Al(s) 1.92 -5.54 0.20; Rh(s) 1.97 -3.00 -0.15"}, "notes_on_the_results": {"doubts": ["It moves an atom of the slab by 1.02 Å, so it doesn't simply lie on the face as that was cut."]}, "run_times": ["a search for a fragment's poses with the learned potential PET-MAD (154 atoms): 1,873 s on 16 vCPUs (AMD EPYC).", "relaxations with a learned potential, and not DFT (154 atoms): 54 s on one shared H100.", "rev-vdW-DF2 relaxation of a slab, 6 runs (112 to 154 atoms): 67 to 599 s each on 16 vCPUs (AMD EPYC, Intel Xeon).", "rev-vdW-DF2 single point on a slab, with a search for lower electronic states, 3 runs (112 to 154 atoms): 44 to 496 s each on 16 vCPUs (AMD EPYC, Intel Xeon).", "r²SCAN+rVV10 single point on a slab, with a search for lower electronic states, 2 runs (112 to 154 atoms): 207 to 350 s each on 16 vCPUs (AMD EPYC, Intel Xeon).", "optB88-vdW single point on a slab, with a search for lower electronic states, 2 runs (112 to 154 atoms): 58 to 151 s each on 16 vCPUs (AMD EPYC, Intel Xeon).", "RPBE single point on a slab, with a search for lower electronic states, 2 runs (112 to 154 atoms): 45 to 64 s each on 16 vCPUs (AMD EPYC).", "rev-vdW-DF2 force constants of an adsorbate by finite differences in the DFT code, 7 runs (154 atoms): 965 to 4,034 s each on 16 vCPUs (AMD EPYC, Intel Xeon)."]}